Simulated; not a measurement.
{"formula": "CdCr2Se4", "space_group": "Fd-3m", "property": "relaxed structure and ground state", "method": {"name": "optB86b-vdW", "program": "VASP 6.6.1", "in_general": "The crystal is relaxed with density functional theory in VASP, a plane-wave PAW code, using optB86b-vdW, a nonlocal van der Waals functional, with spin. DFT starts from a learned potential's guess (PET-MAD or PET-OMat) where that lies near the starting structure, and from the starting structure too where the guess goes far. A few collinear magnetic orders are tried wherever a moment survives, and the relaxation keeps the starting symmetry unless such an order lowers it. All this is at 0 K, for perfectly ordered crystals, without zero-point energy, spin–orbit coupling or a Hubbard U. VASP gives the energies, forces and stresses, and our own optimiser moves the atoms and the cell, with the stress corrected for the finite cutoff.", "caveats": ["This functional's exchange is a GGA's, which makes a magnetic insulator's gap far too narrow, or closes it. In our test rev-vdW-DF2 gave NiCl₂ 1.0 eV, where HSE06 gave 4.2."]}, "notes": ["This functional's exchange is a GGA's, which makes a magnetic insulator's gap far too narrow, or closes it. In our test rev-vdW-DF2 gave NiCl₂ 1.0 eV, where HSE06 gave 4.2."], "values": {"volume_Å3_per_atom": 22.37, "density_g_per_cm3": 5.64, "formation_energy_eV_per_atom": -0.531, "band_gap_eV": 0.31, "least_direct_gap_eV": 0.39, "magnetic_order": "ferromagnetic", "net_spin_moment_μB_per_formula_unit": 6.0, "largest_atomic_spin_moment_μB": 2.86}, "structure": {"origin_choice": 2, "cell": {"a": 10.78}, "sites": [["Cd", "8a", 0.125, 0.125, 0.125], ["Cr", "16d", 0.5, 0.5, 0.5], ["Se", "32e", 0.2651, 0.2651, 0.2651]], "relaxed_in": "optB86b-vdW", "starting_structure": "a measured one from the Crystallography Open Database", "before_relaxation": {"space_group": "Fd-3m", "origin_choice": 2, "cell": {"a": 10.74}, "sites": [["Cd", "8a", 0.125, 0.125, 0.125], ["Cr", "16d", 0.5, 0.5, 0.5], ["Se", "32e", 0.2644, 0.2644, 0.2644]]}}, "measured": ["Measured at an unlisted temperature: a = 10.740 Å (Raccah et al., Journal of Applied Physics, 1966; COD 9012053). The relaxed volume is 1.1% larger. In the measured cell, the relaxed fractional coordinates put every atom within 0.02 Å of its measured place."], "notes_on_the_results": {"notes": ["Relaxed CdCr₂Se₄: space group Fd-3m, 14 atoms in the primitive cell, 22.37 Å³ per atom, 5.64 g/cm³", "Neighbours: Cd has 4 Se at 2.62 Å [CdSe₄ tetrahedron]. Cr has 6 Se at 2.54 Å [CrSe₆ octahedron, angles 82 to 98°]. Se has 3 Cr at 2.54 Å and 1 Cd at 2.62 Å. The shortest Cr–Cr distance is 3.81 Å.", "Formation energy: −0.531 eV per atom, from hcp Cd (space group P6_3/mmc), antiferromagnetic bcc Cr (space group Im-3m) and trigonal Se (space group P3_121).", "Magnetism: ferromagnetic, with a net moment of 6.00 μB per formula unit (μ₀M = 0.446 T). The moments within atomic spheres, whose radii are about 0.4 of each atom's shortest bond and so grow with it, are Cr 2.86, Se −0.08 μB.", "This is the lowest state found from six collinear starts. On the structure relaxed from parallel spins, rougher runs with fewer k-points give the states these energies in meV per Cr, by the share of Cr–Cr pairs that are opposed: parallel, 0; 1/4 at 3.81 Å and half at 6.60 Å, +15.3; 1/3 at 3.81 Å and 2/3 at 6.60 Å, +18.7; 2/3 at 3.81 Å and 1/3 at 6.60 Å, +50. With each relaxed and with the full k-points, the best other state lies 14.7 meV per Cr higher. The gap depends on that small lead: on the k-points of the final runs in optB86b-vdW, the opposed order at +14.7 meV per Cr has a gap about 0.5 eV wider than this one's. The list leaves out further states, from +62 up.", "Band gap (optB86b-vdW): 0.31 eV, from the top of the valence bands at a point near k = (0.38, 0.29, 0) in the majority spin to the bottom of the conduction bands at Γ in the other. At their nearest, the two edges' k-points lie 0.28 Å⁻¹ apart. The least direct gap within one spin is 0.39 eV, at Γ. Here k is in the reciprocal axes of the conventional cell."]}, "run_times": {"this_calculation": ["VASP, optB86b-vdW single point, 6 runs (14 atoms): from 34 s (3×3×3 k-mesh, light settings) to 95 s (4×4×4 k-mesh, spin-polarised, light settings) on 16 vCPUs, summing to 6.5 min.", "VASP, optB86b-vdW single point, 4 runs (28 atoms, 32 k-points, spin-polarised): from 3.9 min to 6.7 min (both of those: light settings) on 32 vCPUs, summing to 22 min.", "The learned potential PET-OMat, finite-difference Hessian to precondition DFT's relaxation, 2 runs: 9 s (14 atoms) and 12 s (28 atoms) on 4 vCPUs (AMD EPYC).", "VASP, optB86b-vdW relaxation (14 atoms, 3×3×3 k-mesh, spin-polarised, 3 steps): 2.5 min on 16 vCPUs (AMD EPYC).", "VASP, optB86b-vdW relaxation (28 atoms, 25 k-points, spin-polarised, 4 steps): 13 min on 32 vCPUs (AMD EPYC).", "VASP, optB86b-vdW single point with band energies (14 atoms, 4×4×4 k-mesh, bands at 44 k-points, spin-polarised): 6.1 min on 16 vCPUs (AMD EPYC).", "Together these used 23 vCPU-hours."]}}